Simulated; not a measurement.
{"reaction": "[Te(HO₂)(OH)₃(H₂O)] + H₂O₂ ⇌ [Te(HO₂)₂(OH)₂(H₂O)] + H₂O", "what": "Exchange of hydroxide, oxide or water for H₂O₂, to give Te(IV) with 2 × peroxide, at a net charge of 0", "ligand": {"name": "peroxide", "as_a_neutral_molecule": "H₂O₂", "SMILES_without_its_movable_protons,_and_with_its_donors_numbered": "[O-:1][O-:2]"}, "about": "An equilibrium in water at 25 °C and infinite dilution, of the sort that decides what wet etches, cleans and polishes dissolve and keep in solution. A complex here has one central atom, and is given in its lowest form found, with whatever number of bound waters that has. Ions and ligands are crossed to fill series, so many of these species would really precipitate, polymerise or react further, or form too slowly to be seen, and none of that is considered.", "series": ["Exchange of hydroxide, oxide or water for H₂O₂, to give M(IV) with 2 × peroxide, at a net charge of 0", "Exchange of hydroxide, oxide or water for L, with a charge of 0, to give Te(IV) with 2 × L, at a net charge of 0", "Exchange of hydroxide, oxide or water for H₂O₂, to give Te(IV) with n × peroxide, at a net charge of 0", "Exchange of hydroxide, oxide or water for H₂O₂, to give Te(IV) with 2 × peroxide, at a net charge of q"], "method": {"solvent": "There are two models of the water, both inside a continuum. The fuller one gives each solute 12 explicit outer waters, beyond any that are bound to its centre. The other has no outer waters. The continuum has no hydrogen bonds, and hydrates small or highly charged ions too weakly, so without outer waters a reaction that neutralises charge is often too favourable by many powers of ten.", "structures": "The learned potential OrbMol-v2, with a cheap continuum and corrections from DFT, searched the number of bound waters, the donors, the protons' places, the shape and the conformation. The lowest forms were then relaxed in B3LYP-D4 by PySCF, in C-PCM water with SMD's radii, with def2-SVP on H to F, def2-TZVP on heavier atoms (less the main groups' f functions), and diffuse functions on N, chalcogens and halogens. They were ranked by their free energy in ωB97M-V, the main method, less 8 kJ/mol for each bound water, which is our estimate of its gain from outer waters. The lowest was given outer waters, as were any close second and any likely form with one or two more bound waters, which may last only among outer ones. The lowest of those was then taken, by that method and the potential's vibrations, or by DFT's own where those were in doubt. It's used in every method. The model with no outer waters uses the form from which that cluster was begun, which needn't be its own lowest. Except under its clusters, a species is described below as it is with no outer waters.", "outer_waters": "The learned potential searched about 250 arrangements of the outer waters on that form, and B3LYP-D4 relaxed the whole of the likeliest cluster in which the solute keeps its protons and ligands. Its vibrations are from one-sided differences of DFT's forces, less the potential's estimate of their anharmonic error. A solute X has the chemical potential of X(H₂O)₁₂, less that of (H₂O)₁₂ at a twelfth of the liquid's concentration. One minimum so stands for the liquid's many arrangements. Bound waters may come off as it relaxes, which leaves more than 12 outer ones, and those further ones are subtracted at water's own chemical potential. The solute's conformation isn't searched again among the waters, so it may keep an inner hydrogen bond that they would really open. A free ligand, or an ion with only water's ligands, usually has the mean of two or three independent searches. Any CCSD(T) value with outer waters is ωB97M-V's, plus what CCSD(T) changes in the reaction without them, in which each proton is for this counted as H₃O⁺ less H₂O. There is none if a species has another form among the waters.", "free_energies": "All methods share the terms for nuclear motion: a rigid rotor with B3LYP-D4's unscaled harmonic vibrations, from differences of its forces, with Grimme's free-rotor entropy for modes under about 100 cm⁻¹. Small imaginary wavenumbers, which waters' nearly free turns often give, count as real. The terms include the spin's multiplicity and the symmetry number, which for a complex and its clusters is that of its donors on the nearest ideal polyhedron, halved if it's chiral and its ligand isn't. A linear complex has the whole molecule's, if that is larger. Other forms, conformers and orbital degeneracy aren't counted. Solutes are at 1 mol/L, and water is the pure liquid.", "energies": "Final energies are single points by PySCF, in the def2-TZVPD basis with density fitting, in SMD's continuum of water at 25 °C, with SMD18's radii for Br and I and at least 2 Å for each metal. Elements past Kr have def2's scalar-relativistic core potentials, and there is no other relativity, no spin–orbit coupling and no counterpoise correction. The second continuum is C-PCM, with 1.2 times the van der Waals radii (1.32 Å for H, and at least 2.4 Å for metals) and no surface tensions. The values in a vacuum are on the same structures. There most ions with two or more negative charges don't bind their last electrons, which only the basis holds in. CCSD(T) is a composite estimate of its basis limit in a vacuum, with ωB97M-V's solvation energy added: Hartree–Fock in quadruple zeta, MP2's correlation extrapolated from triple and quadruple zeta (both by PySCF), and Psi4's DLPNO-CCSD(T) less its local MP2 in triple zeta, with its normal cut-offs, but for a tight one on pairs and looser ones on triples. The bases are jun-cc-pV(n+d)Z for H, B to F and Al to Cl, cc-pwCVnZ for the d block, and aug-cc-pwCVnZ less its highest diffuse shell for the heavier p block, with core potentials from Cu on. The d block's outer cores and the heavier p block's d shells are correlated, and other cores are frozen. On 14 small reactions of ours, the local approximation was 0.014 eV (0.6% of their mean size) from canonical CCSD(T) on average, and at most 0.04 eV (3%), and bound every complex a little too weakly.", "water": "With outer waters, a water molecule's chemical potential is the step from (H₂O)₁₂ to (H₂O)₁₃, by the means of about 16 searches of each. Without them, it's that of one molecule in the continuum, at 55.34 mol/L.", "properties": "Charges, spins and Wiberg's bond orders are of ωB97M-V's orbitals in SMD, in intrinsic atomic orbitals that are built on the free atoms' Hartree–Fock orbitals. The frontier levels are that calculation's too, where the lowest empty one is often a diffuse state, and the dipole is about the centre of mass.", "tests": "Of 464 species that were searched again with twice the starts, 13 came out over 14 kJ/mol lower with outer waters, which is 2.5 powers of ten in a constant, and 13 as much higher. The largest fall was 25 kJ/mol. Of 925 searches of outer waters on ions that had several, 1 ended over 25 kJ/mol above their middle one, or the lower of two. Such a stray is left out, but wouldn't be noticed in a complex with a ligand, which nearly always has only one. In 189 reactions with no outer waters, ωB97M-V/def2-QZVPPD was 2.9 kJ/mol from the main method on average (4.2% of their free energies' mean size). In 189 reactions with no outer waters, ωB97M-V by Psi4 was 0.9 kJ/mol from the main method on average (1.3% of their free energies' mean size).", "runs": "The runs below include those on rival forms, whose warnings needn't apply to the forms that are used."}, "results": [{"model": "with 12 outer waters", "equation": "[Te(HO₂)(OH)₃(H₂O)] + H₂O₂ ⇌ [Te(HO₂)₂(OH)₂(H₂O)] + H₂O", "known_error": "We found too few measured constants of this sort to check it. As a rough guide, this is the check of our binding constants. Against 553 binding constants that were measured, or follow from measured constants, ωB97M-V's values with 12 outer waters were 2.5 powers of ten off on average (50% of their mean size), with a mean error of +1.8.", "scatter": "Independent searches of one solute's outer waters scatter by about 6 kJ/mol, which here is a standard deviation of about 1.5 in the value.", "log₁₀ K of exchange": {"ωB97M-V": -0.2, "PBE0-D3(BJ)": 1.7, "r²SCAN-D4": 1.7}, "agreement": "The 3 methods differ in sign, and span 1.9. They share the structures and the model of the water, whose errors aren't in that spread."}, {"model": "with no outer waters", "equation": "[Te(HO₂)(OH)₃] + H₂O₂ ⇌ [Te(HO₂)₂(OH)₂(H₂O)]", "known_error": "We found too few measured constants of this sort to check it. As a rough guide, this is the check of our binding constants. Against 553 binding constants that were measured, or follow from measured constants, ωB97M-V's values with no outer waters were 9.3 powers of ten off on average (185% of their mean size), with a mean error of +9.3.", "log₁₀ K of exchange": {"ωB97M-V": -2.1, "PBE0-D3(BJ)": -1.7, "r²SCAN-D4": -0.5, "LC-ωPBE-D3(BJ)": -2.9, "CCSD(T)": -2.6}, "agreement": "The 5 methods agree in sign, and span 2.4, or 114% of ωB97M-V's value. They share the structures and the model of the water, whose errors aren't in that spread.", "in_another_continuum": {"ωB97M-V in C-PCM": -0.4}}], "free_energy's_parts_kJ_per_mol": {"ωB97M-V energy in a vacuum": -39.6, "ωB97M-V SMD solvation": 23.3, "B3LYP-D4 nuclear motion, with spin and symmetry": 28.6, "total with no outer waters": 12.2, "ωB97M-V change to the model with outer waters": -11.2, "total with 12 outer waters": 1.0}, "species": [{"species": "[Te(HO₂)(OH)₃]", "spin": "singlet", "coordination_number": 4, "shape": "seesaw", "opposite_each_other": ["O of HO₂ and OH"], "bonds_to_the_centre": [{"donor": "O of HO₂", "B3LYP-D4_lengths_Å": [2.123], "ωB97M-V_bond_orders": [0.49]}, {"donor": "OH", "B3LYP-D4_lengths_Å": [1.97, 1.974, 2.044], "ωB97M-V_bond_orders": [0.73, 0.73, 0.62]}], "ωB97M-V_charges_e": {"Te": 2.1, "HO₂": -0.63, "OH, on average": -0.49}, "the_ligands'_movable_protons_are_on": {"O": 1}, "most_positive_proton": {"on": "O", "ωB97M-V_charge_e": 0.419, "B3LYP-D4_bond_length_Å": 0.975}, "ωB97M-V_levels_eV": {"highest filled": -9.835, "lowest empty": 0.338}, "ωB97M-V_dipole_D": 5.9, "ωB97M-V_SMD_solvation_energy_kJ_per_mol": -116.3, "CCSD_T1_diagnostic": 0.0169, "B3LYP-D4_zero_point_energy_kJ_per_mol": 148.6, "symmetry_number": 1, "searched": {"relaxations by the learned potential": 132, "constitutions ranked by DFT": 23, "forms that DFT began to relax": 6}, "other_forms": [{"form": "[Te(HO₂)(OH)₃(H₂O)]", "spin": "singlet", "shape": "square pyramidal", "donors": {"O of HO₂": 1, "OH": 3, "H₂O": 1}, "the_ligands'_movable_protons_are_on": {"O": 1}, "free_energy_above_it_with_no_outer_waters_kJ_per_mol": {"ωB97M-V": 10.2, "PBE0-D3(BJ)": 8.4, "r²SCAN-D4": 6.3, "LC-ωPBE-D3(BJ)": 13.0}}, {"form": "[TeO(HO₂)(OH)]", "spin": "singlet", "shape": "trigonal pyramidal", "donors": {"O of HO₂": 1, "OH": 1, "O": 1}, "the_ligands'_movable_protons_are_on": {"O": 1}, "free_energy_above_it_with_no_outer_waters_kJ_per_mol": {"ωB97M-V": 4.8, "PBE0-D3(BJ)": 2.8, "r²SCAN-D4": 4.7, "LC-ωPBE-D3(BJ)": 4.8}}], "its_clusters_with_outer_waters": [{"its_form_in_this_cluster": {"form": "[Te(HO₂)(OH)₃(H₂O)]", "spin": "singlet", "shape": "square pyramidal", "donors": {"O of HO₂": 1, "OH": 3, "H₂O": 1}, "the_ligands'_movable_protons_are_on": {"O": 1}}, "hydrogen_bonds_given_to_the_outer_waters": 6, "hydrogen_bonds_taken_from_them": 4, "ωB97M-V_charge_on_them_e": 0.1, "B3LYP-D4_bonds_to_the_centre_Å": {"O of HO₂": [2.213], "OH": [1.955, 1.987, 2.048], "H₂O": [2.704]}, "ωB97M-V_chemical_potential_less_that_with_no_outer_waters_kJ_per_mol": 5.4}]}, {"species": "H₂O₂", "spin": "singlet", "the_ligands'_movable_protons_are_on": {"O": 2}, "most_positive_proton": {"on": "O", "ωB97M-V_charge_e": 0.427, "B3LYP-D4_bond_length_Å": 0.975}, "ωB97M-V_most_negative_donor's_charge_e": -0.43, "ωB97M-V_levels_eV": {"highest filled": -11.226, "lowest empty": 1.436}, "ωB97M-V_dipole_D": 2.77, "ωB97M-V_SMD_solvation_energy_kJ_per_mol": -37.8, "CCSD_T1_diagnostic": 0.012, "B3LYP-D4_zero_point_energy_kJ_per_mol": 68.7, "symmetry_number": 2, "searched": {"relaxations by the learned potential": 88, "constitutions ranked by DFT": 1, "forms that DFT began to relax": 1}, "its_clusters_with_outer_waters": [{"hydrogen_bonds_given_to_the_outer_waters": 2, "hydrogen_bonds_taken_from_them": 3, "ωB97M-V_charge_on_them_e": 0.06, "ωB97M-V_chemical_potential_less_that_with_no_outer_waters_kJ_per_mol": 17.4}, {"hydrogen_bonds_given_to_the_outer_waters": 2, "hydrogen_bonds_taken_from_them": 3, "ωB97M-V_charge_on_them_e": 0.05, "ωB97M-V_chemical_potential_less_that_with_no_outer_waters_kJ_per_mol": 14.0}, {"hydrogen_bonds_given_to_the_outer_waters": 2, "hydrogen_bonds_taken_from_them": 3, "ωB97M-V_charge_on_them_e": 0.04, "ωB97M-V_chemical_potential_less_that_with_no_outer_waters_kJ_per_mol": 11.1}]}, {"species": "[Te(HO₂)₂(OH)₂(H₂O)]", "spin": "singlet", "coordination_number": 5, "shape": "distorted square pyramidal", "opposite_each_other": ["H₂O and OH", "O of HO₂ and O of HO₂"], "bonds_to_the_centre": [{"donor": "O of HO₂", "B3LYP-D4_lengths_Å": [2.125, 2.131], "ωB97M-V_bond_orders": [0.53, 0.5]}, {"donor": "OH", "B3LYP-D4_lengths_Å": [1.967, 1.974], "ωB97M-V_bond_orders": [0.74, 0.73]}, {"donor": "H₂O", "B3LYP-D4_lengths_Å": [2.787], "ωB97M-V_bond_orders": [0.08]}], "ωB97M-V_charges_e": {"Te": 2.08, "HO₂, on average": -0.59, "OH, on average": -0.47, "H₂O": 0.05}, "the_ligands'_movable_protons_are_on": {"O": 2}, "most_positive_proton": {"on": "O", "ωB97M-V_charge_e": 0.422, "B3LYP-D4_bond_length_Å": 0.976}, "ωB97M-V_levels_eV": {"highest filled": -9.467, "lowest empty": 0.415}, "ωB97M-V_dipole_D": 6.91, "ωB97M-V_SMD_solvation_energy_kJ_per_mol": -130.8, "CCSD_T1_diagnostic": 0.0166, "B3LYP-D4_zero_point_energy_kJ_per_mol": 217.4, "symmetry_number": 1, "searched": {"relaxations by the learned potential": 176, "constitutions ranked by DFT": 28, "forms that DFT began to relax": 9}, "other_forms": [{"form": "[Te(HO₂)₂(OH)₂]", "spin": "singlet", "shape": "seesaw", "donors": {"O of HO₂": 2, "OH": 2}, "the_ligands'_movable_protons_are_on": {"O": 2}, "free_energy_above_it_with_no_outer_waters_kJ_per_mol": {"ωB97M-V": -6.9, "PBE0-D3(BJ)": -5.5, "r²SCAN-D4": -3.7, "LC-ωPBE-D3(BJ)": -9.5}}], "B3LYP-D4_harmonic_wavenumbers_cm⁻¹": "12i 6i 21 80 90 107 120 160 192 233 237 253 274 288 296 300 321 336 434 454 508 562 592 929 931 1001 1072 1333 1337 1568 3562 3705 3717 3718 3755 3836", "B3LYP-D4_atoms_Å": "Te 0.000 0.000 0.000; O -1.348 -0.670 1.509; O -0.532 -1.373 2.476; O 0.793 0.642 -1.864; O -0.218 1.067 -2.799; O -1.533 1.171 -0.384; O 2.207 -1.702 -0.018; O -0.637 -1.540 -1.058; H -0.451 0.243 -3.267; H -0.650 -2.306 2.220; H -1.466 1.429 -1.331; H -1.289 -2.031 -0.524; H 2.505 -1.791 0.902; H 1.897 -2.589 -0.261", "forms_compared_with_outer_waters": {"about": "Each is from its own search, and as DFT left it. Their free energies are by ωB97M-V and the learned potential's vibrations, and are unsure by about 10 kJ/mol. ", "forms": [{"form": "[Te(HO₂)₂(OH)₂(H₂O)]", "spin": "singlet", "shape": "square pyramidal", "donors": {"O of HO₂": 2, "OH": 2, "H₂O": 1}, "the_ligands'_movable_protons_are_on": {"O": 2}, "free_energy_kJ_per_mol": 0}, {"form": "[Te(HO₂)₂(OH)₂]", "spin": "singlet", "shape": "seesaw", "donors": {"O of HO₂": 2, "OH": 2}, "the_ligands'_movable_protons_are_on": {"O": 2}, "free_energy_kJ_per_mol": 0}]}, "its_clusters_with_outer_waters": [{"hydrogen_bonds_given_to_the_outer_waters": 5, "hydrogen_bonds_taken_from_them": 6, "ωB97M-V_charge_on_them_e": 0.04, "B3LYP-D4_bonds_to_the_centre_Å": {"O of HO₂": [2.142, 2.15], "OH": [1.964, 2.004], "H₂O": [2.52]}, "ωB97M-V_chemical_potential_less_that_with_no_outer_waters_kJ_per_mol": 8.3}], "the_first_cluster's_B3LYP-D4_atoms_Å": "Te 0.000 0.000 0.000; O -0.623 -0.240 2.035; O 0.339 -1.013 2.770; O 0.109 0.759 -2.009; O -0.917 1.708 -2.365; O -1.271 1.473 0.273; O 0.998 -3.998 0.267; O -1.422 -1.241 -0.674; H -1.698 1.118 -2.589; H -0.004 -1.950 2.658; H -1.400 1.895 -0.610; H -2.014 -1.631 0.043; H 1.751 -3.360 0.270; H 0.543 -3.842 -0.591; O 1.654 1.772 0.690; H 1.255 2.466 1.283; H 2.244 1.229 1.262; O -3.020 -2.253 1.169; H -2.319 -2.596 1.761; H -3.274 -1.355 1.486; O 0.299 -1.262 -3.919; H 0.244 -0.518 -3.276; H 0.170 -2.059 -3.359; O 3.113 -2.205 0.171; H 3.969 -2.653 0.234; H 3.126 -1.522 0.883; O -0.347 -3.296 -2.079; H -1.038 -3.902 -2.390; H -0.822 -2.583 -1.581; O -2.912 -0.048 -2.615; H -2.418 -0.589 -1.951; H -2.795 -0.512 -3.480; O -3.729 0.437 1.352; H -4.285 0.405 0.539; H -2.887 0.826 1.041; O 2.881 -0.247 2.118; H 2.012 -0.555 2.472; H 3.484 -0.208 2.876; O -5.153 0.345 -1.062; H -5.725 -0.434 -1.122; H -4.424 0.177 -1.707; O -1.174 1.926 3.576; H -0.985 1.117 3.037; H -0.912 1.697 4.480; O 0.502 3.631 2.275; H -0.101 3.072 2.830; H 1.119 4.041 2.899; O -0.672 -3.391 2.266; H -0.601 -4.075 2.949; H -0.069 -3.677 1.520; O -2.213 -1.176 -5.013; H -1.273 -1.243 -4.703; H -2.490 -2.090 -5.181"}], "run_times": ["a search by a learned potential (OrbMol-v2, with a cheap continuum), with single points and forces by B3LYP-D4 in C-PCM water in PySCF, 2 runs (16 to 17 atoms): 315 to 406 s each on 8 vCPUs (AMD EPYC).", "relaxation of the likeliest forms by B3LYP-D4 in C-PCM water, in PySCF, 2 runs (13 to 17 atoms): 209 to 386 s each on 8 vCPUs (Intel Xeon).", "a search by a learned potential (OrbMol-v2, with a cheap continuum), with single points by B3LYP-D4 in C-PCM water in PySCF, 2 runs (3 to 4 atoms): 18 to 24 s each on 8 vCPUs (AMD EPYC, Intel Xeon).", "relaxation of the likeliest forms by B3LYP-D4 in C-PCM water, in PySCF, 2 runs (3 to 4 atoms): 17 to 22 s each on 4 vCPUs (AMD EPYC).", "vibrations by B3LYP-D4 in C-PCM water, in PySCF, 5 runs (3 to 11 atoms): 5 to 372 s each on 4 vCPUs (AMD EPYC, Intel Xeon).", "def2-TZVPD single points in PySCF, in four functionals in SMD water, and in ωB97M-V also in C-PCM and a vacuum, 10 runs (3 to 17 atoms): 11 to 368 s each on 4 vCPUs (AMD EPYC, Intel Xeon).", "vibrations by B3LYP-D4 in C-PCM water, in PySCF, 2 runs (13 to 14 atoms): 136 to 153 s each on 16 vCPUs (AMD EPYC).", "a search for forms with more bound waters by a learned potential (OrbMol-v2, with a cheap continuum), with single points by B3LYP-D4 in C-PCM water in PySCF, 2 runs (16 to 17 atoms): 40 to 45 s each on 8 vCPUs (AMD EPYC).", "a search of outer waters by a learned potential (OrbMol-v2, with a cheap continuum), 9 runs (40 to 53 atoms): 606 to 1,317 s each on 32 vCPUs (AMD EPYC).", "relaxation with outer waters by B3LYP-D4 in C-PCM water, in PySCF, 9 runs (40 to 53 atoms): 251 to 1,415 s each on 16 vCPUs (AMD EPYC).", "def2-TZVPD single points in PySCF, in three functionals in SMD water, 6 runs (46 to 53 atoms): 870 to 1,509 s each on 16 vCPUs (AMD EPYC, Intel Xeon).", "vibrations with outer waters by B3LYP-D4 in C-PCM water, in PySCF, 7 runs (40 to 53 atoms): 796 to 2,554 s each on 32 vCPUs (AMD EPYC).", "def2-TZVPD single points in PySCF, in three functionals in SMD water, 3 runs (40 atoms): 822 to 1,223 s each on 8 vCPUs (AMD EPYC)."]}